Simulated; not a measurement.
{"formula": "KAgPuCl5", "space_group": "C2/c", "property": "band gap", "method": {"name": "HSE06, without phonons or spin–orbit coupling", "program": "dft", "known_error": "We have no test on such magnets, and in our tests on four magnetic dioxides of actinides HSE06 missed the measured gap by 0.3 eV on average."}, "notes": ["Spin–orbit coupling, which is left out, splits a partly filled f shell, and may change this gap markedly.", "Coordinates of k are in the reciprocal axes of the conventional cell.", "The remaining notes are on the crystal's structure and ground state.", "A partly filled 5f shell has several states in r²SCAN, and a calculation can end in one that is up to 0.1 eV per atom above the lowest, with another gap and another ranking of the magnetic orders.", "r²SCAN puts the filled 5f levels of plutonium too high and the empty ones too low, so the real gap may be much wider than r²SCAN's, as it was by 1.5 to 2 eV in our tests of three dioxides.", "r²SCAN+rVV10 can choose the wrong magnetic order, or give one to a crystal that really has none."], "caution": "The crystal's structure or ground state is in some doubt; see the notes after the results.", "structure": {"cell": {"a": 8.529, "b": 12.079, "c": 9.712, "beta": 108.7}, "sites": [["K", "4e", 0, 0.3672, 0.25], ["Ag", "4e", 0, 0.6709, 0.25], ["Pu", "4a", 0, 0, 0], ["Cl", "4e", 0, 0.1057, 0.25], ["Cl", "8f", 0.1347, 0.1934, 0.6184], ["Cl", "8f", 0.1843, 0.4367, 0.9701]], "relaxed_in": "r²SCAN+rVV10", "starting_structure": "a calculated one from the Alexandria database"}, "values": {"band_gap_eV": 3.5, "gap_type": "direct", "valence_top_at": "zone-boundary point k = (0.5, 0.5, 0)", "conduction_bottom_at": "zone-boundary point k = (0.5, 0.5, 0)", "least_direct_gap_eV": 3.5, "band_gap_with_spin_orbit_eV": null}, "ground_state": {"method": "r²SCAN+rVV10", "program": "dft", "energy_above_hull_meV_per_atom": 83, "band_gap_eV": 0.98, "band_gap_with_spin_orbit_eV": 0.83, "magnetic_order": "ferromagnetic", "kind_of_order_is_decided_in_this_method": false}, "notes_on_the_results": {"notes": ["Both edges belong to the majority spin.", "HSE06 with spin–orbit coupling isn't set up here for magnets. The change that the coupling makes in r²SCAN+rVV10 would leave a gap of 3.36 eV, but what it does to this partly filled shell there needn't hold in HSE06.", "The remaining notes are on the crystal's structure and ground state.", "The ground state's moments on plutonium are the spins alone, without the orbital moments that spin–orbit coupling brings. The real moments on plutonium, and their order, may be quite different, or they may vanish.", "The magnetic order is undecided, since the lowest states are too close to rank with confidence."]}, "run_times": {"this_property": ["HSE06 single point with band energies, 2 runs (16 atoms, 18 k-points, bands at 6 k-points, spin-polarised): 12 min each on 16 vCPUs (Intel Xeon).", "PBEsol+U single point, 2 runs (16 atoms, 9 k-points, spin-polarised): 18 to 46 s each on 4 vCPUs (Intel Xeon).", "PBEsol+U search for the lowest filling of the orbitals (16 atoms, 9 k-points, spin-polarised, light settings): 2.2 min on 4 vCPUs (Intel Xeon).", "Together these used 6.6 vCPU-hours."]}}